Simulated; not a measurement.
{"formula": "Cr2Pd9Sn", "space_group": "P4/mmm", "property": "magnetic ground state among collinear orders", "method": {"name": "r²SCAN", "program": "dft", "known_error": "On metals of V to Ni other than oxides and halides in our tests, it told rightly whether a magnet has a net moment or is an antiferromagnet in 82 of 96, made strong magnets' net moments 14% too large on average, and gave moments to 13 of 22 that have no magnetic order. Its competing phases and elements may have used any of our builds. Put on one zero, their energies agreed within 0.13 meV per atom in nine of ten, but about one magnetic run in fifty ended in another state."}, "notes": ["The moments are spins alone, and a site's is that within a sphere whose radius is about 0.4 of its atom's shortest bond.", "The values with spin–orbit coupling rest on a further run, with no atom moved and the spins started along c. All the others leave it out.", "r²SCAN puts the magnetic metals Cr, Fe and Co too low in energy beside many of their compounds, so one that has been made can seem unstable, most of all where that element is among its competing phases.", "Plain r²SCAN's moments in the antiferromagnetic metals that we tested were about right where the measured ones are large, but 1 to 2 μB too high where those are about 2 μB or less. Plain r²SCAN also gives moments, small or large, to many metals that have no magnetic order."], "caution": "Some of these results are doubtful; see the notes after them.", "values": {"magnetic_order": "antiferromagnetic", "kind_of_order_is_decided_in_this_method": true, "net_moment_μB_per_formula_unit": 0.0, "site_moments_μB": {"Cr": [3.42, -3.42]}, "with_spin_orbit": {"sizes_of_spin_moments_μB": {"Cr": 3.41}}, "without_it_on_the_same_k_points": {"sizes_of_spin_moments_μB": {"Cr": 3.42}}, "list_of_orders": [{"order": "the ground state's order (spins opposed in all of the Cr–Cr pairs at 3.78 Å, all at 3.94 Å and none at 7.92 Å)", "energy_meV_per_magnetic_atom": -111}, {"order": "spins opposed in all of the Cr–Cr pairs at 3.78 Å, all at 3.94 Å and all at 7.92 Å", "energy_meV_per_magnetic_atom": -107}, {"order": "spins opposed in none of the Cr–Cr pairs at 3.78 Å, all at 3.94 Å and none at 7.92 Å", "energy_meV_per_magnetic_atom": -1.5}, {"order": "parallel spins", "energy_meV_per_magnetic_atom": 0}]}, "structure": {"cell": {"a": 3.943, "c": 11.706}, "sites": [["Cr", "2g", 0, 0, 0.3385], ["Pd", "1c", 0.5, 0.5, 0], ["Pd", "2e", 0, 0.5, 0.5], ["Pd", "2h", 0.5, 0.5, 0.3364], ["Pd", "4i", 0, 0.5, 0.1723], ["Sn", "1a", 0, 0, 0]], "relaxed_in": "r²SCAN", "starting_structure": "a calculated one from the Alexandria database"}, "ground_state": {"method": "r²SCAN", "program": "dft", "energy_above_hull_meV_per_atom": 11}, "notes_on_the_results": {"notes": ["By their coarse meshes of k-points, the list's energies can be several meV off.", "Spins are opposed in all of the Cr–Cr pairs at 3.78 Å and in all at 3.94 Å.", "This is the lowest state found from 12 collinear starts. The list's distances and energies, per Cr, are from rougher runs with fewer k-points, on the structure relaxed from parallel spins. With the full k-points, and relaxed only where that promised a gain, this state lies 112 meV per Cr below parallel spins. Relaxing this order promised next to no gain, so its structure is the one to which the parallel start relaxed. The list leaves out further states, from +9.3 up."]}}